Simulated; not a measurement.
{"formula": "Mn2Te2S", "space_group": "R-3m", "property": "band gap", "method": {"name": "HSE06, without phonons or spin–orbit coupling", "program": "dft", "known_error": "In our tests HSE06 left no gap in two magnets that are measured to have one of about 1 eV or more."}, "notes": ["The calculation keeps the crystal's symmetry, so it could miss a gap that needs orbitals or charges to order, or atoms to pair.", "The remaining notes are on the crystal's structure and ground state.", "Without a U, r²SCAN+rVV10 can turn an insulating sulfide or selenide with moments into a metal, as r²SCAN did GaV₄S₈ in our tests, though most such metals had no gap in HSE06 either.", "r²SCAN+rVV10 can give a metal moments that are too large, or that the real one lacks, and can choose the wrong order.", "r²SCAN's large moments on Mn made several metals' volumes over 5% too large in our tests."], "caution": "The crystal's structure or ground state is in some doubt; see the notes after the results.", "values": {"band_gap_eV": 0.0}, "structure": {"cell": {"a": 3.7, "c": 29.337}, "sites": [["Mn", "6c", 0, 0, 0.384], ["Te", "6c", 0, 0, 0.2255], ["S", "3a", 0, 0, 0]], "relaxed_in": "r²SCAN+rVV10", "starting_structure": "a calculated one from the Alexandria database"}, "ground_state": {"method": "r²SCAN+rVV10", "program": "dft", "energy_above_hull_meV_per_atom": 94, "band_gap_eV": 0.0, "band_gap_with_spin_orbit_eV": 0.0, "magnetic_order": "ferromagnetic"}, "notes_on_the_results": {"notes": ["It isn't counted as a half-metal in HSE06: the minority spin has a gap of 0.79 eV, but the Fermi level lies at or beyond its lower edge.", "The remaining notes are on the crystal's structure and ground state.", "The Mn ions lie on a symmetry axis and, by a rough count from the net moment, may have their d level partly filled, and no run started from a Jahn–Teller distortion that alternates from ion to ion. So r²SCAN+rVV10 could have missed a gap that needs such a distortion, or an order of the orbitals or charges."]}, "run_times": {"this_property": ["HSE06 single point with band energies, 2 runs (5 atoms, 169 k-points, bands at 8 k-points, spin-polarised): 38 to 43 s each on 16 vCPUs (AMD EPYC).", "PBEsol+U single point, 2 runs (5 atoms, 25 k-points, spin-polarised): 4 s each on 4 vCPUs (AMD EPYC).", "PBEsol+U search for the lowest filling of the orbitals (5 atoms, 25 k-points, spin-polarised, light settings): 2 s on 4 vCPUs (AMD EPYC).", "Together these used 22 vCPU-minutes."]}}